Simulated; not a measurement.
{"material": "V₄As₃ on Si(111)", "family": "metallic compounds on silicon and germanium", "design": {"semiconductor": "Si", "face": "(111)", "contact": "V4As3"}, "name": "V₄As₃ on Si(111)", "semiconductor": "Si", "semiconductor_face": "(111)", "contact": "V4As3", "contact_structure": "relaxed from COD 1527137", "contact_space_group": "C2/m", "spin": "none, so any magnetic order is left out", "terminating_element": null, "segregated_element": null, "method": "Periodic cells of alternating semiconductor and contact, each with two interfaces and its own orientation of the contact, which takes the strain. The learned potential PET-MAD chose each cell's endings and arrangement. Our DFT code then relaxed all but the semiconductor's middle in r²SCAN (PAW, 480 eV). A barrier joins r²SCAN's Fermi level to the bulk's HSE06 band edges through the electrostatic potential in that middle, with spin–orbit coupling in the valence edge. It and the interface energy are means of the cell's two interfaces. The interface energy is against the bulk semiconductor and the strained contact, whose strain energy is the learned potential's, at the chemical potentials given, and against the pure element for any added atoms. A relaxation has settled once its forces are under 0.12 eV/Å and the next step promises under 0.03 eV, or once they are under 0.35 eV/Å and two steps have gained under 0.03 eV.", "check_against_measurements": {"summary": "This method failed its comparison with measurements on such contacts. Against published barriers of 12 compound contacts on Si and Ge, half of them sputtered nitrides and most with one reading, it was 0.30 eV off (root mean square). The difference between two contacts was 0.36 eV off, which is worse than the 0.26 eV of predicting none, and had the right sign in only 7 of 18 pairs that differ by 0.2 eV or more. Three of the nitrides, including the worst miss, had an amorphous layer at the interface, which the calculation lacks, but it fails without them too. SiGe and interface energies are unchecked. So these values are this method's, and aren't known to be a real contact's.", "properties": {}}, "notes": ["arsenic's chemical potential is against its layers as r²SCAN relaxed them, which lie much further apart than in grey arsenic", "every interface is clean and at 0 K; the search lets the outer 3 to 4 Å of each crystal mix, which for a reactive metal can take up most or all of the contact, as that may be only 11 Å thick", "the search is short and can miss the lowest arrangement, and the barriers have no image lowering or band bending", "the k-mesh is shifted to leave out the zone's centre, so states at a band's very edge aren't sampled; a negative barrier means that the Fermi level lies in the band, and its size is rough", "VASP supplied the band edges' small steps from the k-mesh to the true extrema, and the spin–orbit shift"], "electron_barrier_eV": 0.64, "hole_barrier_eV": 0.48, "hse06_band_gap_eV": 1.12, "interface_energy_J_per_m2": 0.95, "values_are": "means over the cells", "cells_without_a_result": 0, "barrier_standard_error_eV": 0.08, "barrier_standard_error_is": "from these cells' scatter", "chemical_potentials_against_the_elements_eV": {"Si": 0.0, "V": -0.47, "As": -0.63}, "cells": [{"contact_face": "(001)", "contact_strains_percent": [-0.9, -2.2], "area_angstrom2": 89.7, "formula": "As40Si112V52", "electron_barrier_eV": 0.62, "hole_barrier_eV": 0.5, "interface_energy_J_per_m2": 0.99, "k_mesh": [4, 2, 1], "largest_force_eV_per_angstrom": 0.117, "relaxation_settled": true, "thickest_mixed_layer_angstrom": 0.0, "contact_atoms": 92, "contact_atoms_over_3.6_angstrom_from_the_semiconductors": 68, "structure_from_the_learned_potential": {"lattice_angstrom": [[0.0, 6.662, 0.0], [-13.463, -3.331, 0.0], [-0.087, -0.969, 40.424]], "species": ["V", "V", "V", "V", "V", "V", "V", "V", "V", "V", "V", "V", "As", "As", "As", "As", "V", "V", "V", "V", "As", "As", "As", "As", "Si", "Si", "Si", "Si", "Si", "Si", "Si", "Si", "Si", "Si", "Si", "Si", "Si", "Si", "Si", "Si", "Si", "Si", "Si", "Si", "Si", "Si", "Si", "Si", "Si", "Si", "Si", "Si", "Si", "Si", "Si", "Si", "Si", "Si", "Si", "Si", "Si", "Si", "Si", "Si", "Si", "Si", "Si", "Si", "Si", "Si", "Si", "Si", "Si", "Si", "Si", "Si", "Si", "Si", "Si", "Si", "Si", "Si", "Si", "Si", "Si", "Si", "Si", "Si", "Si", "Si", "Si", "Si", "Si", "Si", "Si", "Si", "Si", "Si", "Si", "Si", "Si", "Si", "Si", "Si", "Si", "Si", "Si", "Si", "Si", "Si", "Si", "Si", "Si", "Si", "Si", "Si", "Si", "Si", "Si", "Si", "Si", "Si", "Si", "Si", "Si", "Si", "Si", "Si", "Si", "Si", "Si", "Si", "Si", "Si", "Si", "Si", "As", "As", "V", "As", "As", "V", "V", "V", "As", "As", "As", "As", "V", "V", "V", "V", "V", "V", "V", "V", "V", "V", "V", "V", "As", "As", "As", "As", "V", "V", "V", "V", "As", "As", "As", "As", "V", "V", "V", "V", "As", "As", "As", "As", "V", "V", "V", "V", "As", "As", "As", "As", "V", "V", "V", "V", "As", "As", "As", "As", "V", "V", "V", "V", "As", "As", "As", "As"], "cartesian_positions_angstrom": [[-4.101, -0.789, -16.204], [-4.111, 2.555, -16.17], [-10.824, 0.959, -16.12], [-10.815, -2.572, -16.117], [-1.887, 4.199, -15.704], [-1.873, 0.968, -15.701], [-8.612, -0.804, -15.645], [-8.667, 2.485, -15.65], [-13.174, -0.767, -15.345], [-6.411, 4.164, -15.252], [-13.125, 2.587, -15.261], [-6.406, 0.839, -15.228], [-10.925, -0.814, -14.372], [-4.105, 0.881, -14.297], [-4.115, 4.232, -14.278], [-10.846, 2.496, -14.036], [-2.25, 5.903, -13.872], [-9.015, 4.363, -13.774], [-8.982, 0.584, -13.722], [-2.347, 2.601, -13.685], [-0.387, 4.23, -13.613], [-7.196, 2.481, -13.591], [-0.403, 0.974, -13.548], [-6.897, -0.864, -13.491], [-3.791, 2.227, -11.56], [-9.555, -1.021, -11.529], [-11.497, 2.22, -11.516], [-1.916, 5.515, -11.42], [-0.073, 2.082, -11.338], [-5.827, -1.053, -11.3], [-7.657, 2.249, -11.274], [-11.554, -0.03, -10.752], [-9.619, 3.396, -10.685], [-3.824, 0.036, -10.662], [-5.68, 3.356, -10.632], [-1.955, 3.312, -10.579], [-13.44, 3.221, -10.54], [-7.726, 0.017, -10.473], [-11.548, -0.006, -8.334], [-3.85, -0.001, -8.285], [-9.607, 3.364, -8.291], [-5.742, 3.343, -8.262], [-1.918, 3.303, -8.223], [-13.432, 3.294, -8.204], [-7.705, 0.04, -8.153], [-9.653, 1.137, -7.472], [-11.523, -2.209, -7.471], [-7.679, 4.448, -7.467], [-1.918, 1.082, -7.462], [-3.831, 4.45, -7.461], [-13.45, 1.076, -7.456], [-5.749, 1.127, -7.452], [-7.693, 4.442, -5.104], [-3.846, 4.442, -5.104], [-5.77, 1.11, -5.104], [0.0, 4.442, -5.104], [-1.923, 1.11, -5.104], [-9.616, 1.11, -5.104], [-11.539, -2.221, -5.104], [-5.77, -1.11, -4.318], [-1.923, 5.552, -4.318], [-3.846, 2.221, -4.318], [-11.539, 2.221, -4.318], [0.0, 2.221, -4.318], [-7.693, 2.221, -4.318], [-9.616, -1.11, -4.318], [-5.77, -1.11, -1.963], [-1.923, 5.552, -1.963], [-3.846, 2.221, -1.963], [-11.539, 2.221, -1.963], [0.0, 2.221, -1.963], [-7.693, 2.221, -1.963], [-9.616, -1.11, -1.963], [-3.846, 0.0, -1.178], [0.0, 6.662, -1.178], [-1.923, 3.331, -1.178], [-9.616, 3.331, -1.178], [-11.539, 0.0, -1.178], [-5.77, 3.331, -1.178], [-7.693, 0.0, -1.178], [-3.846, 0.0, 1.178], [0.0, 6.662, 1.178], [-1.923, 3.331, 1.178], [-9.616, 3.331, 1.178], [-11.539, 0.0, 1.178], [-5.77, 3.331, 1.178], [-7.693, 0.0, 1.178], [-1.923, 1.11, 1.963], [-11.539, -2.221, 1.963], [0.0, 4.442, 1.963], [-7.693, 4.442, 1.963], [-9.616, 1.11, 1.963], [-3.846, 4.442, 1.963], [-5.77, 1.11, 1.963], [-1.923, 1.11, 4.318], [-11.539, -2.221, 4.318], [0.0, 4.442, 4.318], [-7.693, 4.442, 4.318], [-9.616, 1.11, 4.318], [-3.846, 4.442, 4.318], [-5.77, 1.11, 4.318], [0.0, 2.221, 5.104], [-9.616, -1.11, 5.104], [-11.539, 2.221, 5.104], [-5.77, -1.11, 5.104], [-7.693, 2.221, 5.104], [-1.923, 5.552, 5.104], [-3.846, 2.221, 5.104], [-1.914, 5.55, 7.433], [-0.02, 2.227, 7.444], [-9.609, -1.138, 7.463], [-11.561, 2.235, 7.47], [-3.86, 2.255, 7.468], [-5.786, -1.137, 7.47], [-7.699, 2.201, 7.495], [-3.842, 0.007, 8.127], [-11.54, -0.006, 8.166], [-1.915, 3.351, 8.264], [-0.03, 0.024, 8.266], [-7.7, -0.03, 8.285], [-9.63, 3.306, 8.301], [-5.797, 3.317, 8.345], [-3.762, 0.0, 10.427], [-11.497, 0.07, 10.487], [-0.115, 0.075, 10.634], [-1.895, 3.365, 10.634], [-7.719, -0.056, 10.667], [-9.631, 3.299, 10.714], [-5.75, 3.295, 10.774], [-11.601, -2.155, 11.264], [-5.696, 0.946, 11.298], [-13.372, 1.186, 11.337], [-3.772, 4.531, 11.428], [-2.039, 1.194, 11.528], [-9.626, 1.047, 11.524], [-7.737, 4.402, 11.572], [-12.093, 1.542, 13.484], [-5.125, -0.008, 13.524], [-9.973, 2.947, 13.554], [-11.811, -1.795, 13.589], [-5.023, 3.198, 13.676], [-3.131, 1.543, 13.88], [-9.994, 0.074, 13.859], [-3.26, 4.919, 13.906], [-8.139, -1.778, 14.085], [-1.385, 3.246, 14.35], [-1.381, -0.143, 14.367], [-8.054, 1.581, 14.33], [-5.848, 4.927, 15.238], [-12.538, 3.214, 15.257], [-12.527, -0.112, 15.275], [-5.811, 1.569, 15.36], [-10.357, 1.621, 15.638], [-10.312, -1.836, 15.647], [-3.642, -0.076, 15.746], [-3.607, 3.232, 15.794], [-8.156, 3.317, 16.114], [-8.167, -0.166, 16.118], [-1.393, 1.565, 16.231], [-1.399, 4.877, 16.272], [-5.81, 3.266, 17.147], [-12.497, 1.56, 17.132], [-5.811, -0.122, 17.149], [-12.502, -1.774, 17.128], [-10.769, 3.242, 17.707], [-4.056, 4.896, 17.754], [-10.772, -0.11, 17.699], [-4.075, 1.57, 17.757], [-2.276, -0.095, 17.858], [-8.996, -1.761, 17.822], [-2.267, 3.214, 17.878], [-8.99, 1.562, 17.769], [-0.033, 6.553, 18.699], [-6.775, 4.898, 18.739], [-0.026, 3.235, 18.705], [-6.776, 1.571, 18.682], [-11.379, 3.244, 20.084], [-4.662, 4.892, 20.128], [-11.37, -0.099, 20.077], [-4.682, 1.564, 20.127], [-2.803, 3.222, 20.243], [-9.519, 1.572, 20.191], [-2.802, -0.091, 20.24], [-9.519, -1.765, 20.236], [-7.66, 3.223, 20.357], [-0.942, 4.896, 20.341], [-7.663, -0.093, 20.352], [-0.926, 1.563, 20.335], [-5.559, 3.227, 21.784], [-12.279, 1.57, 21.695], [-5.56, -0.115, 21.772], [-12.281, -1.746, 21.737], [-3.321, 3.24, 22.618], [-10.052, 1.557, 22.596], [-3.326, -0.079, 22.62], [-10.069, -1.779, 22.656], [-8.276, 3.211, 22.73], [-1.544, 4.923, 22.714], [-8.28, -0.109, 22.725], [-1.531, 1.582, 22.705], [-13.251, 3.231, 23.278], [-6.55, 4.884, 23.33], [-13.259, -0.056, 23.281], [-6.554, 1.543, 23.325]]}, "structure_relaxed_in_r2scan": {"lattice_angstrom": [[0.0, 6.662, 0.0], [-13.463, -3.331, 0.0], [-0.022, -0.937, 40.482]], "species": ["V", "V", "V", "V", "V", "V", "V", "V", "V", "V", "V", "V", "As", "As", "As", "As", "V", "V", "V", "V", "As", "As", "As", "As", "Si", "Si", "Si", "Si", "Si", "Si", "Si", "Si", "Si", "Si", "Si", "Si", "Si", "Si", "Si", "Si", "Si", "Si", "Si", "Si", "Si", "Si", "Si", "Si", "Si", "Si", "Si", "Si", "Si", "Si", "Si", "Si", "Si", "Si", "Si", "Si", "Si", "Si", "Si", "Si", "Si", "Si", "Si", "Si", "Si", "Si", "Si", "Si", "Si", "Si", "Si", "Si", "Si", "Si", "Si", "Si", "Si", "Si", "Si", "Si", "Si", "Si", "Si", "Si", "Si", "Si", "Si", "Si", "Si", "Si", "Si", "Si", "Si", "Si", "Si", "Si", "Si", "Si", "Si", "Si", "Si", "Si", "Si", "Si", "Si", "Si", "Si", "Si", "Si", "Si", "Si", "Si", "Si", "Si", "Si", "Si", "Si", "Si", "Si", "Si", "Si", "Si", "Si", "Si", "Si", "Si", "Si", "Si", "Si", "Si", "Si", "Si", "As", "As", "V", "As", "As", "V", "V", "V", "As", "As", "As", "As", "V", "V", "V", "V", "V", "V", "V", "V", "V", "V", "V", "V", "As", "As", "As", "As", "V", "V", "V", "V", "As", "As", "As", "As", "V", "V", "V", "V", "As", "As", "As", "As", "V", "V", "V", "V", "As", "As", "As", "As", "V", "V", "V", "V", "As", "As", "As", "As", "V", "V", "V", "V", "As", "As", "As", "As"], "cartesian_positions_angstrom": [[-4.084, -0.854, -16.242], [-4.098, 2.515, -16.198], [-10.821, 0.948, -16.137], [-10.814, -2.636, -16.138], [-1.895, 4.147, -15.727], [-1.875, 0.899, -15.707], [-8.612, -0.85, -15.685], [-8.68, 2.466, -15.676], [-13.163, -0.812, -15.368], [-6.406, 4.141, -15.248], [-13.109, 2.538, -15.26], [-6.405, 0.778, -15.244], [-10.951, -0.855, -14.407], [-4.099, 0.818, -14.33], [-4.111, 4.187, -14.289], [-10.818, 2.462, -14.05], [-2.277, 5.851, -13.858], [-9.0, 4.413, -13.83], [-9.011, 0.415, -13.693], [-2.377, 2.531, -13.707], [-0.421, 4.153, -13.626], [-7.242, 2.419, -13.611], [-0.419, 0.935, -13.55], [-6.855, -0.896, -13.484], [-3.788, 2.276, -11.542], [-9.551, -1.004, -11.469], [-11.487, 2.232, -11.5], [-1.907, 5.565, -11.396], [-0.079, 2.131, -11.339], [-5.809, -1.022, -11.292], [-7.645, 2.281, -11.265], [-11.546, -0.02, -10.736], [-9.613, 3.419, -10.678], [-3.82, 0.086, -10.644], [-5.669, 3.384, -10.621], [-1.954, 3.36, -10.561], [-13.443, 3.268, -10.546], [-7.709, 0.041, -10.462], [-11.556, 0.004, -8.321], [-3.855, 0.016, -8.274], [-9.615, 3.36, -8.286], [-5.744, 3.357, -8.254], [-1.917, 3.319, -8.214], [-13.43, 3.306, -8.205], [-7.703, 0.047, -8.143], [-9.655, 1.136, -7.469], [-11.525, -2.202, -7.469], [-7.685, 4.448, -7.467], [-1.919, 1.092, -7.464], [-3.833, 4.462, -7.46], [-13.453, 1.089, -7.452], [-5.751, 1.138, -7.446], [-7.693, 4.442, -5.104], [-3.846, 4.442, -5.104], [-5.77, 1.11, -5.104], [0.0, 4.442, -5.104], [-1.923, 1.11, -5.104], [-9.616, 1.11, -5.104], [-11.539, -2.221, -5.104], [-5.77, -1.11, -4.318], [-1.923, 5.552, -4.318], [-3.846, 2.221, -4.318], [-11.539, 2.221, -4.318], [0.0, 2.221, -4.318], [-7.693, 2.221, -4.318], [-9.616, -1.11, -4.318], [-5.77, -1.11, -1.963], [-1.923, 5.552, -1.963], [-3.846, 2.221, -1.963], [-11.539, 2.221, -1.963], [0.0, 2.221, -1.963], [-7.693, 2.221, -1.963], [-9.616, -1.11, -1.963], [-3.846, 0.0, -1.178], [0.0, 6.662, -1.178], [-1.923, 3.331, -1.178], [-9.616, 3.331, -1.178], [-11.539, 0.0, -1.178], [-5.77, 3.331, -1.178], [-7.693, 0.0, -1.178], [-3.846, 0.0, 1.178], [0.0, 6.662, 1.178], [-1.923, 3.331, 1.178], [-9.616, 3.331, 1.178], [-11.539, 0.0, 1.178], [-5.77, 3.331, 1.178], [-7.693, 0.0, 1.178], [-1.923, 1.11, 1.963], [-11.539, -2.221, 1.963], [0.0, 4.442, 1.963], [-7.693, 4.442, 1.963], [-9.616, 1.11, 1.963], [-3.846, 4.442, 1.963], [-5.77, 1.11, 1.963], [-1.923, 1.11, 4.318], [-11.539, -2.221, 4.318], [0.0, 4.442, 4.318], [-7.693, 4.442, 4.318], [-9.616, 1.11, 4.318], [-3.846, 4.442, 4.318], [-5.77, 1.11, 4.318], [0.0, 2.221, 5.104], [-9.616, -1.11, 5.104], [-11.539, 2.221, 5.104], [-5.77, -1.11, 5.104], [-7.693, 2.221, 5.104], [-1.923, 5.552, 5.104], [-3.846, 2.221, 5.104], [-1.912, 5.557, 7.432], [-0.024, 2.236, 7.442], [-9.61, -1.122, 7.458], [-11.559, 2.25, 7.466], [-3.856, 2.264, 7.466], [-5.78, -1.129, 7.466], [-7.695, 2.211, 7.492], [-3.839, 0.016, 8.12], [-11.544, 0.004, 8.152], [-1.915, 3.361, 8.268], [-0.028, 0.032, 8.257], [-7.696, -0.024, 8.268], [-9.625, 3.321, 8.283], [-5.794, 3.324, 8.334], [-3.766, 0.02, 10.415], [-11.517, 0.064, 10.468], [-0.116, 0.084, 10.622], [-1.909, 3.378, 10.633], [-7.711, -0.036, 10.645], [-9.63, 3.287, 10.685], [-5.74, 3.316, 10.77], [-11.602, -2.16, 11.266], [-5.685, 0.969, 11.292], [-13.388, 1.19, 11.326], [-3.796, 4.56, 11.405], [-2.028, 1.204, 11.502], [-9.638, 1.035, 11.464], [-7.746, 4.417, 11.542], [-12.173, 1.528, 13.472], [-5.147, -0.035, 13.522], [-9.992, 2.822, 13.55], [-11.791, -1.816, 13.603], [-5.035, 3.168, 13.68], [-3.154, 1.526, 13.812], [-10.013, 0.178, 13.852], [-3.263, 4.902, 13.878], [-8.19, -1.782, 14.08], [-1.422, 3.227, 14.344], [-1.417, -0.146, 14.361], [-8.051, 1.568, 14.357], [-5.881, 4.911, 15.243], [-12.572, 3.182, 15.262], [-12.571, -0.096, 15.271], [-5.849, 1.558, 15.367], [-10.38, 1.584, 15.673], [-10.319, -1.812, 15.656], [-3.668, -0.086, 15.725], [-3.628, 3.208, 15.787], [-8.198, 3.337, 16.109], [-8.189, -0.191, 16.149], [-1.425, 1.555, 16.246], [-1.437, 4.854, 16.276], [-5.811, 3.252, 17.104], [-12.502, 1.546, 17.106], [-5.801, -0.136, 17.11], [-12.49, -1.784, 17.062], [-10.817, 3.223, 17.788], [-4.089, 4.875, 17.819], [-10.815, -0.117, 17.784], [-4.107, 1.56, 17.818], [-2.324, -0.109, 17.849], [-9.038, -1.779, 17.843], [-2.306, 3.203, 17.88], [-9.026, 1.561, 17.784], [-0.05, 6.557, 18.555], [-6.783, 4.889, 18.631], [-0.035, 3.206, 18.568], [-6.791, 1.549, 18.571], [-11.444, 3.235, 20.163], [-4.705, 4.881, 20.195], [-11.429, -0.116, 20.16], [-4.724, 1.55, 20.185], [-2.779, 3.21, 20.258], [-9.507, 1.564, 20.222], [-2.774, -0.108, 20.256], [-9.51, -1.782, 20.249], [-7.579, 3.21, 20.323], [-0.851, 4.886, 20.307], [-7.581, -0.101, 20.327], [-0.831, 1.55, 20.313], [-5.518, 3.198, 21.928], [-12.229, 1.559, 21.867], [-5.514, -0.106, 21.929], [-12.216, -1.76, 21.921], [-3.245, 3.216, 22.643], [-9.97, 1.546, 22.624], [-3.247, -0.093, 22.657], [-9.985, -1.783, 22.701], [-8.185, 3.2, 22.699], [-1.478, 4.902, 22.679], [-8.186, -0.118, 22.705], [-1.463, 1.566, 22.677], [-13.223, 3.214, 23.368], [-6.5, 4.869, 23.4], [-13.229, -0.067, 23.374], [-6.516, 1.537, 23.438]]}}, {"contact_face": "(001)", "contact_strains_percent": [3.3, -6.2], "area_angstrom2": 89.7, "formula": "As40Si112V52", "electron_barrier_eV": 0.56, "hole_barrier_eV": 0.56, "interface_energy_J_per_m2": 0.7, "k_mesh": [4, 2, 1], "largest_force_eV_per_angstrom": 0.092, "relaxation_settled": true, "thickest_mixed_layer_angstrom": 0.0, "contact_atoms": 92, "contact_atoms_over_3.6_angstrom_from_the_semiconductors": 68, "structure_from_the_learned_potential": {"lattice_angstrom": [[0.0, 6.662, 0.0], [-13.463, -3.331, 0.0], [3.857, -2.107, 40.432]], "species": ["V", "V", "V", "V", "V", "V", "V", "V", "V", "V", "V", "V", "As", "As", "As", "As", "V", "V", "V", "As", "As", "V", "As", "As", "Si", "Si", "Si", "Si", "Si", "Si", "Si", "Si", "Si", "Si", "Si", "Si", "Si", "Si", "Si", "Si", "Si", "Si", "Si", "Si", "Si", "Si", "Si", "Si", "Si", "Si", "Si", "Si", "Si", "Si", "Si", "Si", "Si", "Si", "Si", "Si", "Si", "Si", "Si", "Si", "Si", "Si", "Si", "Si", "Si", "Si", "Si", "Si", "Si", "Si", "Si", "Si", "Si", "Si", "Si", "Si", "Si", "Si", "Si", "Si", "Si", "Si", "Si", "Si", "Si", "Si", "Si", "Si", "Si", "Si", "Si", "Si", "Si", "Si", "Si", "Si", "Si", "Si", "Si", "Si", "Si", "Si", "Si", "Si", "Si", "Si", "Si", "Si", "Si", "Si", "Si", "Si", "Si", "Si", "Si", "Si", "Si", "Si", "Si", "Si", "Si", "Si", "Si", "Si", "Si", "Si", "Si", "Si", "Si", "Si", "Si", "Si", "As", "V", "As", "As", "As", "V", "V", "V", "As", "As", "As", "As", "V", "V", "V", "V", "V", "V", "V", "V", "V", "V", "V", "V", "As", "As", "As", "As", "V", "V", "V", "V", "As", "As", "As", "As", "V", "V", "V", "V", "As", "As", "As", "As", "V", "V", "V", "V", "As", "As", "As", "As", "V", "V", "V", "V", "As", "As", "As", "As", "V", "V", "V", "V", "As", "As", "As", "As"], "cartesian_positions_angstrom": [[-10.168, -2.43, -16.171], [-6.734, 3.322, -16.161], [-3.332, 2.53, -16.135], [-13.454, -1.618, -16.087], [-9.244, 1.864, -15.684], [-5.25, 0.864, -15.651], [-2.128, 0.141, -15.614], [-12.326, 2.656, -15.628], [-1.014, 4.39, -15.249], [-11.216, 0.233, -15.244], [-4.366, 5.165, -15.22], [-7.779, -0.568, -15.248], [-8.422, 3.916, -14.337], [-5.046, 3.023, -14.276], [-1.634, 2.247, -14.214], [-11.728, -1.92, -14.207], [-7.267, 1.701, -14.072], [-3.724, 0.973, -13.699], [-10.484, 2.597, -13.698], [-2.492, 5.389, -13.539], [-12.683, 1.235, -13.519], [-0.319, 0.236, -13.477], [-5.927, -0.467, -13.521], [-9.378, 0.309, -13.502], [-13.441, -1.195, -11.579], [-7.569, 2.204, -11.586], [-3.794, 2.236, -11.516], [-11.528, 2.177, -11.414], [-9.548, -0.954, -11.363], [-1.92, 5.529, -11.24], [-5.774, -1.054, -11.218], [-9.498, 3.37, -10.809], [-1.857, 3.241, -10.634], [-5.714, 3.318, -10.649], [-13.407, 3.332, -10.602], [-11.566, -0.059, -10.604], [-3.82, 0.07, -10.54], [-7.662, 0.113, -10.479], [-9.612, 3.334, -8.37], [-1.909, 3.325, -8.272], [-5.756, 3.346, -8.281], [-11.546, -0.019, -8.251], [-13.462, 3.32, -8.235], [-3.839, 0.013, -8.194], [-7.69, 0.011, -8.163], [-11.518, -2.238, -7.479], [-9.63, 1.131, -7.475], [-7.696, 4.426, -7.474], [-3.834, 4.436, -7.464], [-13.46, 1.095, -7.459], [-1.91, 1.12, -7.452], [-5.76, 1.136, -7.443], [-7.693, 4.442, -5.104], [-3.846, 4.442, -5.104], [-5.77, 1.11, -5.104], [0.0, 4.442, -5.104], [-1.923, 1.11, -5.104], [-9.616, 1.11, -5.104], [-11.539, -2.221, -5.104], [-5.77, -1.11, -4.318], [-1.923, 5.552, -4.318], [-3.846, 2.221, -4.318], [-11.539, 2.221, -4.318], [0.0, 2.221, -4.318], [-7.693, 2.221, -4.318], [-9.616, -1.11, -4.318], [-5.77, -1.11, -1.963], [-1.923, 5.552, -1.963], [-3.846, 2.221, -1.963], [-11.539, 2.221, -1.963], [0.0, 2.221, -1.963], [-7.693, 2.221, -1.963], [-9.616, -1.11, -1.963], [-3.846, 0.0, -1.178], [0.0, 6.662, -1.178], [-1.923, 3.331, -1.178], [-9.616, 3.331, -1.178], [-11.539, 0.0, -1.178], [-5.77, 3.331, -1.178], [-7.693, 0.0, -1.178], [-3.846, 0.0, 1.178], [0.0, 6.662, 1.178], [-1.923, 3.331, 1.178], [-9.616, 3.331, 1.178], [-11.539, 0.0, 1.178], [-5.77, 3.331, 1.178], [-7.693, 0.0, 1.178], [-1.923, 1.11, 1.963], [-11.539, -2.221, 1.963], [0.0, 4.442, 1.963], [-7.693, 4.442, 1.963], [-9.616, 1.11, 1.963], [-3.846, 4.442, 1.963], [-5.77, 1.11, 1.963], [-1.923, 1.11, 4.318], [-11.539, -2.221, 4.318], [0.0, 4.442, 4.318], [-7.693, 4.442, 4.318], [-9.616, 1.11, 4.318], [-3.846, 4.442, 4.318], [-5.77, 1.11, 4.318], [0.0, 2.221, 5.104], [-9.616, -1.11, 5.104], [-11.539, 2.221, 5.104], [-5.77, -1.11, 5.104], [-7.693, 2.221, 5.104], [-1.923, 5.552, 5.104], [-3.846, 2.221, 5.104], [-7.701, 2.194, 7.442], [-11.551, 2.211, 7.452], [-13.465, -1.097, 7.459], [-9.631, -1.104, 7.463], [-5.767, -1.096, 7.473], [-3.832, 2.199, 7.474], [-1.943, 5.568, 7.479], [-5.771, 3.318, 8.163], [-9.621, 3.318, 8.19], [-13.461, -3.323, 8.234], [-1.916, 3.349, 8.25], [-7.708, -0.017, 8.279], [-11.556, 0.006, 8.273], [-3.851, -0.006, 8.368], [-5.803, 3.222, 10.477], [-9.644, 3.267, 10.534], [-1.903, 3.393, 10.599], [-0.059, -0.003, 10.6], [-7.751, 0.021, 10.644], [-11.61, 0.096, 10.632], [-3.966, -0.034, 10.804], [-7.691, 4.392, 11.209], [-11.545, -2.194, 11.232], [-3.918, 4.292, 11.357], [-1.94, 1.153, 11.406], [-9.673, 1.104, 11.508], [-5.895, 1.131, 11.581], [-0.028, 4.524, 11.582], [-4.07, 3.031, 13.496], [-13.131, 3.104, 13.47], [-7.523, 3.807, 13.514], [-0.76, 2.109, 13.51], [-10.954, -2.054, 13.527], [-2.956, 0.749, 13.701], [-9.726, 2.361, 13.698], [-6.181, 1.643, 14.067], [-1.718, 5.262, 14.203], [-11.813, 1.094, 14.208], [-8.403, 0.316, 14.271], [-5.026, -0.573, 14.331], [-5.673, 3.909, 15.242], [-9.085, -1.829, 15.216], [-2.234, 3.108, 15.241], [-12.432, -1.053, 15.241], [-1.126, 0.687, 15.622], [-11.324, 3.199, 15.609], [-8.198, 2.476, 15.646], [-4.21, 1.477, 15.68], [-13.456, 1.624, 16.083], [-10.118, 0.804, 16.131], [-6.715, 0.012, 16.157], [-3.282, 5.766, 16.166], [-10.743, -1.43, 17.019], [-0.612, 2.735, 17.079], [-3.934, 3.548, 17.044], [-7.369, 4.429, 17.03], [-9.508, 3.241, 17.714], [-12.821, -2.611, 17.726], [-2.665, 1.533, 17.77], [-6.079, 2.367, 17.506], [-8.224, 1.167, 17.772], [-11.596, 1.964, 17.768], [-1.432, 6.108, 17.781], [-4.808, 0.287, 17.782], [-8.851, -0.983, 18.528], [-12.159, -0.184, 18.566], [-2.112, 3.994, 18.61], [-5.416, 4.791, 18.55], [-9.373, 3.686, 20.129], [-12.725, -2.162, 20.142], [-2.631, 1.997, 20.183], [-6.008, 2.808, 20.055], [-11.526, 2.281, 20.209], [-1.397, -0.211, 20.203], [-4.794, 0.613, 20.211], [-8.195, 1.442, 20.217], [-10.329, 0.06, 20.287], [-0.22, 4.206, 20.3], [-3.581, 5.081, 20.371], [-6.961, -0.765, 20.245], [-10.897, -1.917, 21.859], [-0.741, 2.212, 21.897], [-4.179, 3.101, 21.875], [-7.476, 3.898, 21.808], [-11.457, 2.597, 22.656], [-1.368, 0.064, 22.652], [-4.781, 0.943, 22.643], [-8.159, 1.787, 22.642], [-10.231, 0.511, 22.704], [-0.084, 4.652, 22.718], [-3.51, 5.524, 22.918], [-6.924, -0.3, 22.658], [-8.974, -1.506, 23.347], [-12.309, -0.673, 23.411], [-2.221, 3.461, 23.399], [-5.657, 4.344, 23.384]]}, "structure_relaxed_in_r2scan": {"lattice_angstrom": [[0.0, 6.662, 0.0], [-13.463, -3.331, 0.0], [3.955, -1.92, 40.47]], "species": ["V", "V", "V", "V", "V", "V", "V", "V", "V", "V", "V", "V", "As", "As", "As", "As", "V", "V", "V", "As", "As", "V", "As", "As", "Si", "Si", "Si", "Si", "Si", "Si", "Si", "Si", "Si", "Si", "Si", "Si", "Si", "Si", "Si", "Si", "Si", "Si", "Si", "Si", "Si", "Si", "Si", "Si", "Si", "Si", "Si", "Si", "Si", "Si", "Si", "Si", "Si", "Si", "Si", "Si", "Si", "Si", "Si", "Si", "Si", "Si", "Si", "Si", "Si", "Si", "Si", "Si", "Si", "Si", "Si", "Si", "Si", "Si", "Si", "Si", "Si", "Si", "Si", "Si", "Si", "Si", "Si", "Si", "Si", "Si", "Si", "Si", "Si", "Si", "Si", "Si", "Si", "Si", "Si", "Si", "Si", "Si", "Si", "Si", "Si", "Si", "Si", "Si", "Si", "Si", "Si", "Si", "Si", "Si", "Si", "Si", "Si", "Si", "Si", "Si", "Si", "Si", "Si", "Si", "Si", "Si", "Si", "Si", "Si", "Si", "Si", "Si", "Si", "Si", "Si", "Si", "As", "V", "As", "As", "As", "V", "V", "V", "As", "As", "As", "As", "V", "V", "V", "V", "V", "V", "V", "V", "V", "V", "V", "V", "As", "As", "As", "As", "V", "V", "V", "V", "As", "As", "As", "As", "V", "V", "V", "V", "As", "As", "As", "As", "V", "V", "V", "V", "As", "As", "As", "As", "V", "V", "V", "V", "As", "As", "As", "As", "V", "V", "V", "V", "As", "As", "As", "As"], "cartesian_positions_angstrom": [[-10.152, -2.557, -16.176], [-6.778, 3.291, -16.214], [-3.389, 2.451, -16.14], [-13.507, -1.716, -16.099], [-9.045, 1.735, -15.68], [-5.54, 0.872, -15.65], [-2.163, 0.083, -15.608], [-12.388, 2.587, -15.616], [-1.082, 4.317, -15.251], [-11.195, 0.152, -15.217], [-4.468, 5.13, -15.227], [-7.824, -0.67, -15.23], [-8.424, 3.832, -14.309], [-5.118, 2.982, -14.277], [-1.673, 2.174, -14.196], [-11.729, -2.015, -14.22], [-7.299, 1.688, -13.896], [-3.818, 0.948, -13.713], [-10.471, 2.495, -13.74], [-2.556, 5.341, -13.559], [-12.726, 1.139, -13.523], [-0.345, 0.162, -13.46], [-5.975, -0.504, -13.522], [-9.384, 0.244, -13.467], [-13.446, -1.16, -11.608], [-7.58, 2.205, -11.465], [-3.802, 2.23, -11.515], [-11.544, 2.165, -11.419], [-9.559, -0.992, -11.324], [-1.938, 5.527, -11.259], [-5.777, -1.077, -11.206], [-9.526, 3.353, -10.758], [-1.866, 3.234, -10.643], [-5.703, 3.3, -10.614], [-13.416, 3.35, -10.629], [-11.579, -0.071, -10.596], [-3.831, 0.063, -10.535], [-7.668, 0.085, -10.457], [-9.623, 3.336, -8.34], [-1.905, 3.328, -8.275], [-5.748, 3.35, -8.255], [-11.556, -0.021, -8.246], [-13.48, 3.326, -8.251], [-3.845, 0.012, -8.189], [-7.697, 0.005, -8.144], [-11.535, -2.241, -7.48], [-9.641, 1.127, -7.472], [-7.698, 4.421, -7.468], [-3.828, 4.437, -7.46], [-13.462, 1.101, -7.463], [-1.92, 1.124, -7.456], [-5.765, 1.135, -7.441], [-7.693, 4.442, -5.104], [-3.846, 4.442, -5.104], [-5.77, 1.11, -5.104], [0.0, 4.442, -5.104], [-1.923, 1.11, -5.104], [-9.616, 1.11, -5.104], [-11.539, -2.221, -5.104], [-5.77, -1.11, -4.318], [-1.923, 5.552, -4.318], [-3.846, 2.221, -4.318], [-11.539, 2.221, -4.318], [0.0, 2.221, -4.318], [-7.693, 2.221, -4.318], [-9.616, -1.11, -4.318], [-5.77, -1.11, -1.963], [-1.923, 5.552, -1.963], [-3.846, 2.221, -1.963], [-11.539, 2.221, -1.963], [0.0, 2.221, -1.963], [-7.693, 2.221, -1.963], [-9.616, -1.11, -1.963], [-3.846, 0.0, -1.178], [0.0, 6.662, -1.178], [-1.923, 3.331, -1.178], [-9.616, 3.331, -1.178], [-11.539, 0.0, -1.178], [-5.77, 3.331, -1.178], [-7.693, 0.0, -1.178], [-3.846, 0.0, 1.178], [0.0, 6.662, 1.178], [-1.923, 3.331, 1.178], [-9.616, 3.331, 1.178], [-11.539, 0.0, 1.178], [-5.77, 3.331, 1.178], [-7.693, 0.0, 1.178], [-1.923, 1.11, 1.963], [-11.539, -2.221, 1.963], [0.0, 4.442, 1.963], [-7.693, 4.442, 1.963], [-9.616, 1.11, 1.963], [-3.846, 4.442, 1.963], [-5.77, 1.11, 1.963], [-1.923, 1.11, 4.318], [-11.539, -2.221, 4.318], [0.0, 4.442, 4.318], [-7.693, 4.442, 4.318], [-9.616, 1.11, 4.318], [-3.846, 4.442, 4.318], [-5.77, 1.11, 4.318], [0.0, 2.221, 5.104], [-9.616, -1.11, 5.104], [-11.539, 2.221, 5.104], [-5.77, -1.11, 5.104], [-7.693, 2.221, 5.104], [-1.923, 5.552, 5.104], [-3.846, 2.221, 5.104], [-7.699, 2.195, 7.442], [-11.547, 2.206, 7.456], [-13.465, -1.102, 7.464], [-9.638, -1.108, 7.461], [-5.765, -1.091, 7.468], [-3.824, 2.202, 7.472], [-1.93, 5.568, 7.48], [-5.767, 3.325, 8.145], [-9.621, 3.316, 8.188], [-13.45, -3.327, 8.251], [-1.908, 3.347, 8.249], [-7.717, -0.022, 8.255], [-11.559, 0.001, 8.276], [-3.841, -0.007, 8.342], [-5.795, 3.243, 10.457], [-9.632, 3.265, 10.533], [-1.886, 3.397, 10.598], [-0.046, -0.023, 10.628], [-7.762, 0.027, 10.613], [-11.598, 0.094, 10.644], [-3.94, -0.027, 10.76], [-7.687, 4.403, 11.205], [-11.525, -2.2, 11.257], [-3.905, 4.319, 11.327], [-1.919, 1.16, 11.418], [-9.662, 1.099, 11.514], [-5.885, 1.121, 11.464], [-0.019, 4.488, 11.607], [-4.083, 3.072, 13.467], [-13.122, 3.153, 13.463], [-7.493, 3.82, 13.52], [-0.744, 2.176, 13.523], [-10.91, -2.025, 13.559], [-2.998, 0.82, 13.737], [-9.648, 2.368, 13.718], [-6.169, 1.629, 13.895], [-1.739, 5.33, 14.218], [-11.794, 1.142, 14.198], [-8.349, 0.333, 14.277], [-5.045, -0.516, 14.308], [-5.645, 3.985, 15.228], [-8.999, -1.815, 15.226], [-2.272, 3.164, 15.218], [-12.386, -1.001, 15.25], [-1.084, 0.729, 15.614], [-11.306, 3.233, 15.608], [-7.927, 2.443, 15.65], [-4.423, 1.58, 15.679], [-13.425, 1.699, 16.098], [-10.078, 0.863, 16.14], [-6.69, 0.024, 16.214], [-3.316, 5.872, 16.174], [-10.705, -1.405, 16.991], [-0.602, 2.772, 17.017], [-3.946, 3.614, 17.022], [-7.325, 4.431, 17.025], [-9.447, 3.295, 17.75], [-12.793, -2.539, 17.797], [-2.676, 1.635, 17.801], [-6.035, 2.455, 17.75], [-8.191, 1.204, 17.796], [-11.56, 2.019, 17.784], [-1.433, 6.187, 17.784], [-4.795, 0.356, 17.812], [-8.807, -0.978, 18.498], [-12.153, -0.161, 18.501], [-2.051, 4.017, 18.539], [-5.426, 4.85, 18.532], [-9.339, 3.776, 20.184], [-12.678, -2.051, 20.207], [-2.576, 2.096, 20.206], [-5.969, 2.925, 20.183], [-11.488, 2.363, 20.234], [-1.358, -0.134, 20.219], [-4.756, 0.697, 20.234], [-8.156, 1.528, 20.25], [-10.298, 0.114, 20.261], [-0.174, 4.28, 20.284], [-3.544, 5.131, 20.286], [-6.936, -0.702, 20.263], [-10.823, -1.776, 21.968], [-0.706, 2.372, 21.971], [-4.086, 3.206, 21.938], [-7.462, 4.04, 21.929], [-11.415, 2.707, 22.684], [-1.322, 0.19, 22.674], [-4.718, 1.038, 22.657], [-8.081, 1.87, 22.684], [-10.182, 0.602, 22.672], [-0.066, 4.762, 22.718], [-3.478, 5.602, 22.72], [-6.838, -0.24, 22.669], [-8.911, -1.377, 23.452], [-12.271, -0.531, 23.478], [-2.187, 3.626, 23.444], [-5.568, 4.443, 23.446]]}}, {"contact_face": "(001)", "contact_strains_percent": [3.3, -6.2], "area_angstrom2": 89.7, "formula": "As40Si112V52", "electron_barrier_eV": 0.85, "hole_barrier_eV": 0.27, "interface_energy_J_per_m2": 0.83, "k_mesh": [4, 2, 1], "largest_force_eV_per_angstrom": 0.1, "relaxation_settled": true, "thickest_mixed_layer_angstrom": 0.0, "contact_atoms": 92, "contact_atoms_over_3.6_angstrom_from_the_semiconductors": 68, "structure_from_the_learned_potential": {"lattice_angstrom": [[0.0, 6.662, 0.0], [-13.463, -3.331, 0.0], [3.095, -0.674, 40.728]], "species": ["V", "V", "V", "V", "V", "V", "V", "V", "V", "V", "V", "V", "As", "As", "As", "As", "V", "V", "V", "V", "As", "As", "As", "As", "Si", "Si", "Si", "Si", "Si", "Si", "Si", "Si", "Si", "Si", "Si", "Si", "Si", "Si", "Si", "Si", "Si", "Si", "Si", "Si", "Si", "Si", "Si", "Si", "Si", "Si", "Si", "Si", "Si", "Si", "Si", "Si", "Si", "Si", "Si", "Si", "Si", "Si", "Si", "Si", "Si", "Si", "Si", "Si", "Si", "Si", "Si", "Si", "Si", "Si", "Si", "Si", "Si", "Si", "Si", "Si", "Si", "Si", "Si", "Si", "Si", "Si", "Si", "Si", "Si", "Si", "Si", "Si", "Si", "Si", "Si", "Si", "Si", "Si", "Si", "Si", "Si", "Si", "Si", "Si", "Si", "Si", "Si", "Si", "Si", "Si", "Si", "Si", "Si", "Si", "Si", "Si", "Si", "Si", "Si", "Si", "Si", "Si", "Si", "Si", "Si", "Si", "Si", "Si", "Si", "Si", "Si", "Si", "Si", "Si", "Si", "Si", "As", "As", "As", "As", "V", "V", "V", "V", "As", "As", "As", "As", "V", "V", "V", "V", "V", "V", "V", "V", "V", "V", "V", "V", "As", "As", "As", "As", "V", "V", "V", "V", "As", "As", "As", "As", "V", "V", "V", "V", "As", "As", "As", "As", "V", "V", "V", "V", "As", "As", "As", "As", "V", "V", "V", "V", "As", "As", "As", "As", "V", "V", "V", "V", "As", "As", "As", "As"], "cartesian_positions_angstrom": [[-3.18, 3.434, -16.331], [-6.577, 4.31, -16.277], [-9.922, -1.574, -16.262], [-13.34, -0.743, -16.264], [-1.02, 4.982, -15.824], [-4.17, -0.844, -15.809], [-7.951, 0.091, -15.777], [-11.189, 0.836, -15.772], [-12.294, 3.221, -15.397], [-2.126, 0.754, -15.384], [-8.935, 2.463, -15.346], [-5.559, 1.57, -15.346], [-4.888, 3.756, -14.436], [-11.658, -1.312, -14.395], [-1.602, 2.914, -14.39], [-8.224, 4.608, -14.367], [-6.02, -0.693, -14.041], [-9.583, -0.018, -13.889], [-2.824, 5.099, -13.857], [-12.941, 0.714, -13.802], [-0.644, 6.335, -13.703], [-10.821, 2.202, -13.635], [-7.418, 1.454, -13.595], [-3.941, 0.735, -13.603], [-13.403, -0.922, -11.627], [-9.607, -1.02, -11.533], [-5.799, -1.11, -11.517], [-2.0, 5.556, -11.435], [-3.818, 2.061, -11.403], [-11.518, 2.234, -11.313], [-7.644, 2.12, -11.29], [-0.03, 0.127, -10.752], [-9.562, 3.404, -10.684], [-5.714, 3.317, -10.697], [-1.906, 3.311, -10.682], [-11.512, -0.001, -10.569], [-7.69, -0.093, -10.512], [-3.906, -0.087, -10.483], [-13.448, -3.287, -8.336], [-9.599, 3.349, -8.293], [-1.929, 3.326, -8.296], [-5.752, 3.314, -8.3], [-11.547, 0.024, -8.221], [-7.692, -0.015, -8.188], [-3.844, -0.019, -8.17], [-0.019, 4.476, -7.49], [-11.531, -2.209, -7.475], [-1.906, 1.117, -7.468], [-7.672, 4.422, -7.458], [-9.615, 1.13, -7.46], [-3.842, 4.413, -7.452], [-5.77, 1.113, -7.447], [-7.693, 4.442, -5.104], [-3.846, 4.442, -5.104], [-5.77, 1.11, -5.104], [0.0, 4.442, -5.104], [-1.923, 1.11, -5.104], [-9.616, 1.11, -5.104], [-11.539, -2.221, -5.104], [-5.77, -1.11, -4.318], [-1.923, 5.552, -4.318], [-3.846, 2.221, -4.318], [-11.539, 2.221, -4.318], [0.0, 2.221, -4.318], [-7.693, 2.221, -4.318], [-9.616, -1.11, -4.318], [-5.77, -1.11, -1.963], [-1.923, 5.552, -1.963], [-3.846, 2.221, -1.963], [-11.539, 2.221, -1.963], [0.0, 2.221, -1.963], [-7.693, 2.221, -1.963], [-9.616, -1.11, -1.963], [-3.846, 0.0, -1.178], [0.0, 6.662, -1.178], [-1.923, 3.331, -1.178], [-9.616, 3.331, -1.178], [-11.539, 0.0, -1.178], [-5.77, 3.331, -1.178], [-7.693, 0.0, -1.178], [-3.846, 0.0, 1.178], [0.0, 6.662, 1.178], [-1.923, 3.331, 1.178], [-9.616, 3.331, 1.178], [-11.539, 0.0, 1.178], [-5.77, 3.331, 1.178], [-7.693, 0.0, 1.178], [-1.923, 1.11, 1.963], [-11.539, -2.221, 1.963], [0.0, 4.442, 1.963], [-7.693, 4.442, 1.963], [-9.616, 1.11, 1.963], [-3.846, 4.442, 1.963], [-5.77, 1.11, 1.963], [-1.923, 1.11, 4.318], [-11.539, -2.221, 4.318], [0.0, 4.442, 4.318], [-7.693, 4.442, 4.318], [-9.616, 1.11, 4.318], [-3.846, 4.442, 4.318], [-5.77, 1.11, 4.318], [0.0, 2.221, 5.104], [-9.616, -1.11, 5.104], [-11.539, 2.221, 5.104], [-5.77, -1.11, 5.104], [-7.693, 2.221, 5.104], [-1.923, 5.552, 5.104], [-3.846, 2.221, 5.104], [-3.845, 2.225, 7.443], [-5.778, -1.078, 7.449], [-13.458, -1.138, 7.463], [-1.94, 5.571, 7.458], [-7.718, 2.213, 7.464], [-11.55, 2.208, 7.481], [-9.604, -1.146, 7.492], [-5.78, 3.35, 8.151], [-1.914, 3.343, 8.184], [-11.534, -0.024, 8.233], [-3.864, 0.023, 8.281], [-7.692, 0.005, 8.291], [-13.481, 3.305, 8.31], [-9.632, 3.288, 8.344], [-5.725, 3.415, 10.458], [-1.906, 3.413, 10.507], [-11.57, -0.004, 10.585], [-3.901, 0.034, 10.665], [-7.71, 0.027, 10.674], [-0.056, 6.561, 10.708], [-9.584, 3.214, 10.765], [-1.972, 1.205, 11.292], [-11.572, -2.24, 11.328], [-5.796, 1.275, 11.389], [-3.819, 4.45, 11.423], [-7.606, 4.451, 11.448], [-13.47, 0.989, 11.594], [-9.672, 0.926, 11.627], [-5.616, 2.594, 13.579], [-2.21, 1.909, 13.594], [-12.253, -2.188, 13.647], [-8.948, 3.63, 13.699], [-10.086, -0.73, 13.793], [-6.778, 4.865, 13.9], [-3.566, 4.085, 13.903], [-0.061, 3.373, 14.043], [-1.426, 5.447, 14.348], [-11.381, 1.298, 14.379], [-7.968, 0.42, 14.381], [-4.712, -0.435, 14.401], [-0.696, 0.932, 15.335], [-7.416, 2.588, 15.363], [-4.072, 1.72, 15.363], [-10.76, 3.421, 15.389], [-11.713, -0.873, 15.764], [-2.014, 3.358, 15.782], [-5.228, 4.125, 15.81], [-8.595, -1.64, 15.806], [-13.181, 1.543, 16.188], [-9.692, 0.75, 16.264], [-3.046, 5.741, 16.297], [-6.388, -0.119, 16.307], [-9.088, 2.98, 17.195], [-5.751, 2.106, 17.193], [-2.389, 1.305, 17.166], [-12.482, -2.878, 17.145], [-10.381, -1.675, 17.866], [-6.991, 4.136, 17.887], [-3.665, 3.304, 17.884], [-0.273, 2.482, 17.786], [-11.637, 0.418, 17.877], [-8.257, -0.438, 17.95], [-4.898, 5.394, 17.945], [-1.539, 4.559, 17.913], [-10.994, 2.545, 18.68], [-7.652, 1.713, 18.721], [-4.256, 0.868, 18.719], [-0.938, 0.053, 18.684], [-10.46, -2.146, 20.283], [-7.092, 3.692, 20.299], [-3.732, 2.854, 20.309], [-0.367, 2.029, 20.242], [-8.296, -0.743, 20.385], [-4.945, 5.08, 20.374], [-1.564, 4.245, 20.349], [-11.666, 0.079, 20.318], [-9.508, 1.47, 20.431], [-6.13, 0.655, 20.45], [-2.77, -0.201, 20.474], [-12.87, 2.308, 20.399], [-8.938, 3.441, 22.015], [-5.602, 2.643, 22.05], [-2.2, 1.782, 22.027], [-12.341, -2.374, 21.99], [-8.338, -1.084, 22.818], [-4.966, 4.788, 22.813], [-1.609, 3.942, 22.793], [-11.684, -0.241, 22.76], [-9.576, 1.005, 22.847], [-6.242, 0.2, 22.868], [-2.852, 6.034, 22.947], [-12.939, 1.849, 22.819], [-10.852, 3.02, 23.502], [-7.495, 2.193, 23.56], [-4.125, 1.396, 23.569], [-0.734, 0.534, 23.553]]}, "structure_relaxed_in_r2scan": {"lattice_angstrom": [[0.0, 6.662, 0.0], [-13.463, -3.331, 0.0], [2.978, -0.684, 40.719]], "species": ["V", "V", "V", "V", "V", "V", "V", "V", "V", "V", "V", "V", "As", "As", "As", "As", "V", "V", "V", "V", "As", "As", "As", "As", "Si", "Si", "Si", "Si", "Si", "Si", "Si", "Si", "Si", "Si", "Si", "Si", "Si", "Si", "Si", "Si", "Si", "Si", "Si", "Si", "Si", "Si", "Si", "Si", "Si", "Si", "Si", "Si", "Si", "Si", "Si", "Si", "Si", "Si", "Si", "Si", "Si", "Si", "Si", "Si", "Si", "Si", "Si", "Si", "Si", "Si", "Si", "Si", "Si", "Si", "Si", "Si", "Si", "Si", "Si", "Si", "Si", "Si", "Si", "Si", "Si", "Si", "Si", "Si", "Si", "Si", "Si", "Si", "Si", "Si", "Si", "Si", "Si", "Si", "Si", "Si", "Si", "Si", "Si", "Si", "Si", "Si", "Si", "Si", "Si", "Si", "Si", "Si", "Si", "Si", "Si", "Si", "Si", "Si", "Si", "Si", "Si", "Si", "Si", "Si", "Si", "Si", "Si", "Si", "Si", "Si", "Si", "Si", "Si", "Si", "Si", "Si", "As", "As", "As", "As", "V", "V", "V", "V", "As", "As", "As", "As", "V", "V", "V", "V", "V", "V", "V", "V", "V", "V", "V", "V", "As", "As", "As", "As", "V", "V", "V", "V", "As", "As", "As", "As", "V", "V", "V", "V", "As", "As", "As", "As", "V", "V", "V", "V", "As", "As", "As", "As", "V", "V", "V", "V", "As", "As", "As", "As", "V", "V", "V", "V", "As", "As", "As", "As"], "cartesian_positions_angstrom": [[-3.178, 3.452, -16.314], [-6.51, 4.279, -16.273], [-9.89, -1.582, -16.272], [-13.256, -0.755, -16.254], [-0.925, 4.943, -15.811], [-4.321, -0.818, -15.776], [-7.73, 0.021, -15.762], [-11.132, 0.803, -15.75], [-12.209, 3.235, -15.407], [-2.116, 0.718, -15.342], [-8.863, 2.423, -15.322], [-5.487, 1.601, -15.328], [-4.834, 3.754, -14.358], [-11.596, -1.321, -14.348], [-1.566, 2.891, -14.379], [-8.188, 4.579, -14.355], [-6.019, -0.767, -13.933], [-9.503, -0.029, -13.9], [-2.733, 5.072, -13.887], [-12.914, 0.704, -13.778], [-0.558, 6.307, -13.716], [-10.779, 2.197, -13.642], [-7.351, 1.429, -13.596], [-3.922, 0.675, -13.576], [-13.413, -0.952, -11.613], [-9.603, -1.007, -11.524], [-5.819, -1.059, -11.426], [-2.061, 5.581, -11.414], [-3.838, 2.084, -11.37], [-11.521, 2.234, -11.307], [-7.647, 2.137, -11.272], [-0.062, 0.099, -10.76], [-9.568, 3.419, -10.686], [-5.724, 3.349, -10.687], [-1.914, 3.315, -10.706], [-11.514, -0.014, -10.581], [-7.714, -0.065, -10.475], [-3.925, -0.058, -10.434], [-13.449, -3.312, -8.334], [-9.594, 3.355, -8.29], [-1.937, 3.318, -8.309], [-5.741, 3.317, -8.296], [-11.548, 0.025, -8.226], [-7.704, -0.014, -8.162], [-3.852, 0.002, -8.136], [-0.029, 4.454, -7.492], [-11.538, -2.213, -7.484], [-1.895, 1.111, -7.466], [-7.666, 4.413, -7.456], [-9.619, 1.132, -7.455], [-3.837, 4.422, -7.455], [-5.782, 1.121, -7.434], [-7.693, 4.442, -5.104], [-3.846, 4.442, -5.104], [-5.77, 1.11, -5.104], [0.0, 4.442, -5.104], [-1.923, 1.11, -5.104], [-9.616, 1.11, -5.104], [-11.539, -2.221, -5.104], [-5.77, -1.11, -4.318], [-1.923, 5.552, -4.318], [-3.846, 2.221, -4.318], [-11.539, 2.221, -4.318], [0.0, 2.221, -4.318], [-7.693, 2.221, -4.318], [-9.616, -1.11, -4.318], [-5.77, -1.11, -1.963], [-1.923, 5.552, -1.963], [-3.846, 2.221, -1.963], [-11.539, 2.221, -1.963], [0.0, 2.221, -1.963], [-7.693, 2.221, -1.963], [-9.616, -1.11, -1.963], [-3.846, 0.0, -1.178], [0.0, 6.662, -1.178], [-1.923, 3.331, -1.178], [-9.616, 3.331, -1.178], [-11.539, 0.0, -1.178], [-5.77, 3.331, -1.178], [-7.693, 0.0, -1.178], [-3.846, 0.0, 1.178], [0.0, 6.662, 1.178], [-1.923, 3.331, 1.178], [-9.616, 3.331, 1.178], [-11.539, 0.0, 1.178], [-5.77, 3.331, 1.178], [-7.693, 0.0, 1.178], [-1.923, 1.11, 1.963], [-11.539, -2.221, 1.963], [0.0, 4.442, 1.963], [-7.693, 4.442, 1.963], [-9.616, 1.11, 1.963], [-3.846, 4.442, 1.963], [-5.77, 1.11, 1.963], [-1.923, 1.11, 4.318], [-11.539, -2.221, 4.318], [0.0, 4.442, 4.318], [-7.693, 4.442, 4.318], [-9.616, 1.11, 4.318], [-3.846, 4.442, 4.318], [-5.77, 1.11, 4.318], [0.0, 2.221, 5.104], [-9.616, -1.11, 5.104], [-11.539, 2.221, 5.104], [-5.77, -1.11, 5.104], [-7.693, 2.221, 5.104], [-1.923, 5.552, 5.104], [-3.846, 2.221, 5.104], [-3.83, 2.216, 7.434], [-5.776, -1.087, 7.453], [-13.455, -1.126, 7.454], [-1.934, 5.585, 7.454], [-7.718, 2.212, 7.467], [-11.546, 2.208, 7.483], [-9.59, -1.146, 7.489], [-5.763, 3.333, 8.129], [-1.906, 3.351, 8.153], [-11.52, -0.029, 8.223], [-3.866, 0.016, 8.281], [-7.687, -0.001, 8.301], [-13.472, 3.32, 8.296], [-9.63, 3.294, 8.339], [-5.672, 3.383, 10.428], [-1.893, 3.392, 10.467], [-11.557, 0.025, 10.577], [-3.894, -0.008, 10.676], [-7.693, 0.003, 10.696], [-0.034, 6.581, 10.692], [-9.554, 3.233, 10.765], [-1.964, 1.191, 11.269], [-11.547, -2.223, 11.3], [-5.783, 1.246, 11.373], [-3.782, 4.398, 11.42], [-7.539, 4.403, 11.404], [-13.471, 1.007, 11.526], [-9.647, 0.951, 11.607], [-5.665, 2.671, 13.572], [-2.231, 1.927, 13.588], [-12.262, -2.18, 13.64], [-9.012, 3.699, 13.712], [-10.121, -0.69, 13.77], [-6.834, 4.941, 13.872], [-3.576, 4.118, 13.929], [-0.083, 3.384, 13.919], [-1.403, 5.437, 14.35], [-11.434, 1.335, 14.348], [-8.011, 0.456, 14.369], [-4.742, -0.399, 14.354], [-0.718, 0.93, 15.316], [-7.463, 2.619, 15.347], [-4.097, 1.756, 15.322], [-10.827, 3.444, 15.401], [-11.906, -0.788, 15.749], [-1.864, 3.335, 15.757], [-5.28, 4.178, 15.775], [-8.634, -1.597, 15.805], [-13.154, 1.594, 16.253], [-9.769, 0.773, 16.256], [-3.073, 5.739, 16.274], [-6.404, -0.098, 16.306], [-9.128, 3.014, 17.162], [-5.779, 2.163, 17.13], [-2.421, 1.32, 17.116], [-12.516, -2.805, 17.131], [-10.405, -1.661, 17.905], [-7.044, 4.148, 17.92], [-3.685, 3.297, 17.885], [-0.334, 2.495, 17.857], [-11.66, 0.434, 17.904], [-8.288, -0.394, 17.937], [-4.92, 5.406, 17.928], [-1.574, 4.592, 17.899], [-11.055, 2.608, 18.631], [-7.662, 1.77, 18.673], [-4.322, 0.923, 18.655], [-0.946, 0.096, 18.637], [-10.505, -2.159, 20.321], [-7.143, 3.69, 20.332], [-3.781, 2.841, 20.318], [-0.418, 2.02, 20.291], [-8.362, -0.745, 20.37], [-4.976, 5.081, 20.37], [-1.622, 4.252, 20.345], [-11.696, 0.084, 20.348], [-9.555, 1.496, 20.392], [-6.18, 0.651, 20.423], [-2.814, -0.171, 20.398], [-12.916, 2.31, 20.382], [-8.995, 3.389, 22.081], [-5.66, 2.576, 22.078], [-2.267, 1.747, 22.063], [-12.407, -2.433, 22.039], [-8.401, -1.096, 22.808], [-5.023, 4.737, 22.814], [-1.679, 3.932, 22.789], [-11.772, -0.275, 22.782], [-9.659, 0.998, 22.802], [-6.262, 0.169, 22.857], [-2.92, 6.04, 22.827], [-13.008, 1.85, 22.796], [-10.93, 2.988, 23.551], [-7.547, 2.133, 23.582], [-4.18, 1.353, 23.595], [-0.818, 0.503, 23.591]]}}, {"contact_face": "(20-1)", "contact_strains_percent": [1.4, -2.3], "area_angstrom2": 102.5, "formula": "As54Si128V71", "electron_barrier_eV": 0.5, "hole_barrier_eV": 0.62, "interface_energy_J_per_m2": 1.28, "k_mesh": [4, 4, 1], "largest_force_eV_per_angstrom": 0.081, "relaxation_settled": true, "thickest_mixed_layer_angstrom": 0.0, "contact_atoms": 125, "contact_atoms_over_3.6_angstrom_from_the_semiconductors": 95, "structure_from_the_learned_potential": {"lattice_angstrom": [[-1.923, 9.993, 0.0], [-9.616, -3.331, 0.0], [-0.213, -4.938, 43.148]], "species": ["V", "V", "V", "V", "V", "V", "V", "V", "V", "As", "As", "As", "V", "As", "As", "V", "V", "As", "V", "V", "V", "As", "As", "As", "V", "Si", "Si", "Si", "Si", "Si", "Si", "Si", "Si", "Si", "Si", "Si", "Si", "Si", "Si", "Si", "Si", "Si", "Si", "Si", "Si", "Si", "Si", "Si", "Si", "Si", "Si", "Si", "Si", "Si", "Si", "Si", "Si", "Si", "Si", "Si", "Si", "Si", "Si", "Si", "Si", "Si", "Si", "Si", "Si", "Si", "Si", "Si", "Si", "Si", "Si", "Si", "Si", "Si", "Si", "Si", "Si", "Si", "Si", "Si", "Si", "Si", "Si", "Si", "Si", "Si", "Si", "Si", "Si", "Si", "Si", "Si", "Si", "Si", "Si", "Si", "Si", "Si", "Si", "Si", "Si", "Si", "Si", "Si", "Si", "Si", "Si", "Si", "Si", "Si", "Si", "Si", "Si", "Si", "Si", "Si", "Si", "Si", "Si", "Si", "Si", "Si", "Si", "Si", "Si", "Si", "Si", "Si", "Si", "Si", "Si", "Si", "Si", "Si", "Si", "Si", "Si", "Si", "Si", "Si", "Si", "Si", "Si", "Si", "Si", "Si", "Si", "Si", "Si", "V", "As", "As", "As", "V", "V", "V", "As", "V", "V", "As", "As", "As", "V", "As", "As", "V", "V", "V", "V", "V", "V", "V", "V", "V", "As", "As", "As", "As", "As", "As", "V", "V", "V", "V", "V", "V", "As", "As", "As", "V", "V", "V", "As", "As", "As", "V", "V", "V", "V", "V", "V", "As", "As", "As", "As", "As", "As", "V", "V", "V", "V", "V", "V", "V", "V", "V", "As", "As", "As", "As", "As", "As", "V", "V", "V", "V", "V", "V", "As", "As", "As", "V", "V", "V", "As", "As", "As", "V", "V", "V", "V", "V", "V", "As", "As", "As", "As", "As", "As"], "cartesian_positions_angstrom": [[-4.902, 2.905, -16.308], [-8.11, 1.856, -16.289], [-1.613, 4.093, -16.281], [-6.001, 0.621, -15.645], [-2.486, 1.79, -15.639], [-9.061, -0.439, -15.62], [-3.64, -0.41, -15.052], [-0.392, 0.603, -15.019], [-6.828, -1.61, -15.013], [-3.442, 3.931, -14.596], [-6.639, 2.876, -14.488], [-9.836, 1.735, -14.413], [-8.931, 4.102, -14.432], [-4.67, 7.404, -14.3], [-7.832, 6.253, -14.278], [-5.614, 5.169, -14.316], [-2.476, 6.151, -14.286], [-11.178, 5.086, -14.192], [-4.387, 1.835, -13.753], [-7.676, 0.856, -13.598], [-1.372, 2.982, -13.504], [-8.662, -1.548, -13.375], [-5.442, -0.404, -13.318], [-2.192, 0.577, -13.284], [-3.795, 4.3, -12.225], [-5.832, 5.548, -11.735], [-1.93, 5.75, -11.742], [-9.586, 5.414, -11.687], [-7.707, 2.203, -11.499], [-4.0, 2.083, -11.335], [-3.872, 9.016, -11.319], [-9.586, -1.119, -11.236], [-5.732, -1.115, -11.088], [-2.016, 3.416, -10.752], [-3.915, 6.666, -10.746], [-7.72, 6.554, -10.715], [-9.628, 3.293, -10.658], [-5.842, 3.388, -10.616], [-11.449, 6.58, -10.614], [-7.692, 0.061, -10.489], [-3.82, -0.01, -10.316], [-3.853, 6.661, -8.337], [-1.911, 3.35, -8.335], [-7.68, 6.634, -8.314], [-9.643, 3.323, -8.283], [-5.779, 3.368, -8.262], [-11.492, 6.632, -8.252], [-7.684, 0.015, -8.158], [-3.826, 0.005, -8.04], [-3.839, 4.452, -7.497], [-1.938, 7.751, -7.471], [-7.716, 4.435, -7.468], [-1.864, 1.134, -7.464], [-7.661, -2.237, -7.464], [-9.63, 1.118, -7.463], [-5.763, 7.731, -7.455], [-5.77, 1.156, -7.429], [-7.693, -2.221, -5.104], [-9.616, 1.11, -5.104], [-5.77, 7.773, -5.104], [-5.77, 1.11, -5.104], [-7.693, 4.442, -5.104], [-1.923, 7.773, -5.104], [-1.923, 1.11, -5.104], [-3.846, 4.442, -5.104], [-5.77, -1.11, -4.318], [-7.693, 2.221, -4.318], [-3.846, 8.883, -4.318], [-3.846, 2.221, -4.318], [-5.77, 5.552, -4.318], [-9.616, 5.552, -4.318], [-9.616, -1.11, -4.318], [-1.923, 5.552, -4.318], [-5.77, -1.11, -1.963], [-7.693, 2.221, -1.963], [-3.846, 8.883, -1.963], [-3.846, 2.221, -1.963], [-5.77, 5.552, -1.963], [-9.616, 5.552, -1.963], [-9.616, -1.11, -1.963], [-1.923, 5.552, -1.963], [-3.846, 0.0, -1.178], [-5.77, 3.331, -1.178], [-1.923, 9.993, -1.178], [-1.923, 3.331, -1.178], [-3.846, 6.662, -1.178], [-7.693, 6.662, -1.178], [-7.693, 0.0, -1.178], [-9.616, 3.331, -1.178], [-3.846, 0.0, 1.178], [-5.77, 3.331, 1.178], [-1.923, 9.993, 1.178], [-1.923, 3.331, 1.178], [-3.846, 6.662, 1.178], [-7.693, 6.662, 1.178], [-7.693, 0.0, 1.178], [-9.616, 3.331, 1.178], [-1.923, 1.11, 1.963], [-3.846, 4.442, 1.963], [-7.693, -2.221, 1.963], [-9.616, 1.11, 1.963], [-1.923, 7.773, 1.963], [-5.77, 7.773, 1.963], [-5.77, 1.11, 1.963], [-7.693, 4.442, 1.963], [-1.923, 1.11, 4.318], [-3.846, 4.442, 4.318], [-7.693, -2.221, 4.318], [-9.616, 1.11, 4.318], [-1.923, 7.773, 4.318], [-5.77, 7.773, 4.318], [-5.77, 1.11, 4.318], [-7.693, 4.442, 4.318], [-9.616, -1.11, 5.104], [-1.923, 5.552, 5.104], [-5.77, -1.11, 5.104], [-7.693, 2.221, 5.104], [-9.616, 5.552, 5.104], [-3.846, 8.883, 5.104], [-3.846, 2.221, 5.104], [-5.77, 5.552, 5.104], [-5.771, -1.157, 7.429], [-7.696, 2.26, 7.456], [-3.832, 8.873, 7.462], [-3.878, 2.235, 7.465], [-9.678, -1.133, 7.466], [-5.748, 5.558, 7.47], [-1.905, 5.572, 7.471], [-9.627, 5.538, 7.497], [-7.716, -0.007, 8.043], [-3.856, -0.018, 8.155], [-1.973, 3.362, 8.26], [-7.686, 6.624, 8.26], [-3.818, 6.668, 8.28], [-5.78, 3.358, 8.316], [-1.938, 9.975, 8.335], [-9.606, 3.33, 8.336], [-7.719, 0.011, 10.321], [-3.845, -0.063, 10.487], [-7.623, 6.605, 10.615], [-2.014, 3.42, 10.624], [-3.831, 6.7, 10.652], [-5.742, 3.438, 10.716], [-9.547, 3.328, 10.743], [-11.448, 6.566, 10.752], [-5.803, 1.111, 11.088], [-1.952, 1.121, 11.231], [-9.588, 0.979, 11.326], [-7.552, -2.09, 11.329], [-5.753, 7.787, 11.493], [-3.886, 4.586, 11.696], [-7.63, 4.443, 11.733], [-1.911, 7.562, 11.747], [-9.667, 5.683, 12.226], [-9.337, -0.594, 13.282], [-6.08, 0.38, 13.314], [-2.86, 1.526, 13.376], [-0.535, 0.327, 13.511], [-3.853, -0.879, 13.607], [-7.137, -1.855, 13.752], [-2.251, 4.88, 14.214], [-10.965, 3.823, 14.282], [-7.839, 4.801, 14.314], [-5.621, 3.712, 14.285], [-8.773, 2.564, 14.3], [-3.611, 8.228, 14.413], [-4.498, 5.852, 14.418], [-6.799, 7.089, 14.492], [-10.0, 6.037, 14.6], [-4.697, 1.58, 15.014], [-1.51, 2.698, 15.026], [-7.884, 0.379, 15.051], [-2.469, 0.407, 15.617], [-9.038, -1.819, 15.638], [-5.525, -0.649, 15.644], [-2.221, 9.203, 16.28], [-5.334, 8.106, 16.293], [-8.535, 7.061, 16.309], [-6.46, 1.442, 16.797], [-3.26, 2.551, 16.8], [-9.678, 0.344, 16.813], [-7.724, 4.854, 16.89], [-4.505, 5.928, 16.89], [-10.93, 3.718, 16.875], [-8.679, 2.578, 16.849], [-5.478, 3.673, 16.85], [-2.295, 4.783, 16.838], [-7.56, -0.482, 17.931], [-4.346, 0.632, 17.911], [-1.155, 1.732, 17.91], [-5.304, -1.653, 17.921], [-2.127, -0.554, 17.912], [-8.535, -2.78, 17.89], [-6.412, 6.171, 18.59], [-3.198, 7.282, 18.586], [-9.623, 5.057, 18.594], [-8.779, 2.9, 19.273], [-5.575, 4.011, 19.272], [-2.366, 5.12, 19.266], [-6.546, 1.718, 19.361], [-3.338, 2.832, 19.363], [-9.742, 0.609, 19.371], [-5.424, -1.303, 20.306], [-2.222, -0.191, 20.301], [-8.636, -2.411, 20.285], [-8.308, 6.398, 20.274], [-5.096, 7.508, 20.282], [-1.896, 8.619, 20.276], [-7.634, -0.207, 20.482], [-4.43, 0.908, 20.479], [-1.226, 2.018, 20.476], [-7.451, 4.207, 20.9], [-4.24, 5.318, 20.899], [-10.656, 3.097, 20.898], [-5.228, 3.072, 21.576], [-2.023, 4.18, 21.578], [-8.436, 1.958, 21.577], [-6.21, 0.824, 22.254], [-3.002, 1.935, 22.258], [-9.419, -0.288, 22.257], [-6.023, 5.236, 22.675], [-2.814, 6.343, 22.681], [-9.226, 4.122, 22.679], [-5.347, -1.366, 22.874], [-2.144, -0.257, 22.871], [-8.56, -2.478, 22.865], [-8.233, 6.336, 22.84], [-5.022, 7.443, 22.858], [-1.82, 8.554, 22.844], [-7.116, 3.316, 23.794], [-3.919, 4.425, 23.785], [-10.322, 2.201, 23.79], [-4.882, 2.133, 23.881], [-1.679, 3.245, 23.892], [-8.086, 1.023, 23.883], [-4.037, -0.025, 24.553], [-0.848, 1.08, 24.557], [-7.246, -1.139, 24.551], [-8.354, 6.686, 25.228], [-5.124, 7.811, 25.256], [-1.919, 8.918, 25.235], [-6.099, 5.513, 25.226], [-2.891, 6.633, 25.25], [-9.317, 4.404, 25.248], [-4.977, 2.449, 26.307], [-1.739, 3.568, 26.331], [-8.174, 1.347, 26.312], [-5.929, 0.171, 26.259], [-2.726, 1.309, 26.276], [-9.147, -0.905, 26.253], [-7.198, 3.583, 26.353], [-3.975, 4.681, 26.342], [-10.395, 2.472, 26.35]]}, "structure_relaxed_in_r2scan": {"lattice_angstrom": [[-1.923, 9.993, 0.0], [-9.616, -3.331, 0.0], [-0.109, -5.178, 43.235]], "species": ["V", "V", "V", "V", "V", "V", "V", "V", "V", "As", "As", "As", "V", "As", "As", "V", "V", "As", "V", "V", "V", "As", "As", "As", "V", "Si", "Si", "Si", "Si", "Si", "Si", "Si", "Si", "Si", "Si", "Si", "Si", "Si", "Si", "Si", "Si", "Si", "Si", "Si", "Si", "Si", "Si", "Si", "Si", "Si", "Si", "Si", "Si", "Si", "Si", "Si", "Si", "Si", "Si", "Si", "Si", "Si", "Si", "Si", "Si", "Si", "Si", "Si", "Si", "Si", "Si", "Si", "Si", "Si", "Si", "Si", "Si", "Si", "Si", "Si", "Si", "Si", "Si", "Si", "Si", "Si", "Si", "Si", "Si", "Si", "Si", "Si", "Si", "Si", "Si", "Si", "Si", "Si", "Si", "Si", "Si", "Si", "Si", "Si", "Si", "Si", "Si", "Si", "Si", "Si", "Si", "Si", "Si", "Si", "Si", "Si", "Si", "Si", "Si", "Si", "Si", "Si", "Si", "Si", "Si", "Si", "Si", "Si", "Si", "Si", "Si", "Si", "Si", "Si", "Si", "Si", "Si", "Si", "Si", "Si", "Si", "Si", "Si", "Si", "Si", "Si", "Si", "Si", "Si", "Si", "Si", "Si", "Si", "V", "As", "As", "As", "V", "V", "V", "As", "V", "V", "As", "As", "As", "V", "As", "As", "V", "V", "V", "V", "V", "V", "V", "V", "V", "As", "As", "As", "As", "As", "As", "V", "V", "V", "V", "V", "V", "As", "As", "As", "V", "V", "V", "As", "As", "As", "V", "V", "V", "V", "V", "V", "As", "As", "As", "As", "As", "As", "V", "V", "V", "V", "V", "V", "V", "V", "V", "As", "As", "As", "As", "As", "As", "V", "V", "V", "V", "V", "V", "As", "As", "As", "V", "V", "V", "As", "As", "As", "V", "V", "V", "V", "V", "V", "As", "As", "As", "As", "As", "As"], "cartesian_positions_angstrom": [[-5.04, 3.16, -16.301], [-8.202, 2.052, -16.236], [-1.688, 4.31, -16.259], [-5.975, 0.772, -15.627], [-2.643, 1.876, -15.645], [-9.139, -0.288, -15.597], [-3.65, -0.436, -15.124], [-0.49, 0.641, -15.105], [-6.82, -1.545, -15.099], [-3.454, 3.982, -14.592], [-6.704, 2.93, -14.409], [-9.877, 1.806, -14.318], [-9.012, 4.242, -14.286], [-4.684, 7.37, -14.424], [-7.797, 6.313, -14.414], [-5.592, 5.125, -14.166], [-2.509, 6.112, -13.991], [-11.261, 5.118, -14.365], [-4.397, 1.911, -13.746], [-7.689, 0.845, -13.565], [-1.413, 2.944, -13.538], [-8.689, -1.574, -13.45], [-5.445, -0.388, -13.367], [-2.242, 0.554, -13.325], [-3.727, 4.273, -12.198], [-5.829, 5.498, -11.662], [-1.906, 5.794, -11.613], [-9.53, 5.363, -11.718], [-7.703, 2.19, -11.475], [-4.049, 2.039, -11.326], [-3.857, 8.982, -11.371], [-9.558, -1.172, -11.288], [-5.698, -1.142, -11.141], [-2.005, 3.383, -10.75], [-3.912, 6.668, -10.72], [-7.713, 6.538, -10.701], [-9.577, 3.28, -10.593], [-5.846, 3.348, -10.575], [-11.413, 6.521, -10.664], [-7.668, 0.013, -10.52], [-3.787, -0.044, -10.331], [-3.855, 6.664, -8.325], [-1.904, 3.326, -8.333], [-7.687, 6.632, -8.307], [-9.624, 3.312, -8.245], [-5.781, 3.358, -8.237], [-11.487, 6.618, -8.291], [-7.679, 0.001, -8.181], [-3.825, -0.01, -8.053], [-3.832, 4.446, -7.495], [-1.932, 7.748, -7.471], [-7.708, 4.438, -7.452], [-1.858, 1.111, -7.472], [-7.669, -2.245, -7.47], [-9.621, 1.102, -7.46], [-5.77, 7.722, -7.451], [-5.767, 1.14, -7.432], [-7.693, -2.221, -5.104], [-9.616, 1.11, -5.104], [-5.77, 7.773, -5.104], [-5.77, 1.11, -5.104], [-7.693, 4.442, -5.104], [-1.923, 7.773, -5.104], [-1.923, 1.11, -5.104], [-3.846, 4.442, -5.104], [-5.77, -1.11, -4.318], [-7.693, 2.221, -4.318], [-3.846, 8.883, -4.318], [-3.846, 2.221, -4.318], [-5.77, 5.552, -4.318], [-9.616, 5.552, -4.318], [-9.616, -1.11, -4.318], [-1.923, 5.552, -4.318], [-5.77, -1.11, -1.963], [-7.693, 2.221, -1.963], [-3.846, 8.883, -1.963], [-3.846, 2.221, -1.963], [-5.77, 5.552, -1.963], [-9.616, 5.552, -1.963], [-9.616, -1.11, -1.963], [-1.923, 5.552, -1.963], [-3.846, 0.0, -1.178], [-5.77, 3.331, -1.178], [-1.923, 9.993, -1.178], [-1.923, 3.331, -1.178], [-3.846, 6.662, -1.178], [-7.693, 6.662, -1.178], [-7.693, 0.0, -1.178], [-9.616, 3.331, -1.178], [-3.846, 0.0, 1.178], [-5.77, 3.331, 1.178], [-1.923, 9.993, 1.178], [-1.923, 3.331, 1.178], [-3.846, 6.662, 1.178], [-7.693, 6.662, 1.178], [-7.693, 0.0, 1.178], [-9.616, 3.331, 1.178], [-1.923, 1.11, 1.963], [-3.846, 4.442, 1.963], [-7.693, -2.221, 1.963], [-9.616, 1.11, 1.963], [-1.923, 7.773, 1.963], [-5.77, 7.773, 1.963], [-5.77, 1.11, 1.963], [-7.693, 4.442, 1.963], [-1.923, 1.11, 4.318], [-3.846, 4.442, 4.318], [-7.693, -2.221, 4.318], [-9.616, 1.11, 4.318], [-1.923, 7.773, 4.318], [-5.77, 7.773, 4.318], [-5.77, 1.11, 4.318], [-7.693, 4.442, 4.318], [-9.616, -1.11, 5.104], [-1.923, 5.552, 5.104], [-5.77, -1.11, 5.104], [-7.693, 2.221, 5.104], [-9.616, 5.552, 5.104], [-3.846, 8.883, 5.104], [-3.846, 2.221, 5.104], [-5.77, 5.552, 5.104], [-5.774, -1.134, 7.429], [-7.695, 2.282, 7.449], [-3.843, 8.899, 7.459], [-3.875, 2.252, 7.468], [-9.684, -1.102, 7.469], [-5.755, 5.565, 7.451], [-1.915, 5.587, 7.468], [-9.633, 5.557, 7.493], [-7.716, 0.02, 8.041], [-3.863, 0.006, 8.177], [-1.98, 3.386, 8.28], [-7.683, 6.645, 8.235], [-3.839, 6.69, 8.246], [-5.778, 3.373, 8.305], [-1.945, 10.009, 8.33], [-9.609, 3.341, 8.323], [-7.755, 0.065, 10.316], [-3.874, 0.006, 10.514], [-7.621, 6.664, 10.572], [-2.056, 3.492, 10.648], [-3.887, 6.737, 10.595], [-5.757, 3.481, 10.699], [-9.559, 3.351, 10.717], [-11.462, 6.633, 10.744], [-5.844, 1.167, 11.121], [-1.987, 1.195, 11.276], [-9.613, 1.035, 11.344], [-7.492, -2.013, 11.313], [-5.766, 7.822, 11.472], [-3.934, 4.652, 11.709], [-7.645, 4.518, 11.664], [-1.944, 7.559, 11.614], [-9.745, 5.76, 12.202], [-9.32, -0.504, 13.298], [-6.125, 0.447, 13.347], [-2.884, 1.638, 13.42], [-0.542, 0.447, 13.519], [-3.871, -0.788, 13.532], [-7.166, -1.856, 13.732], [-2.232, 4.944, 14.318], [-10.986, 3.95, 14.002], [-7.906, 4.937, 14.158], [-5.701, 3.755, 14.385], [-8.812, 2.694, 14.396], [-3.619, 8.265, 14.314], [-4.479, 5.825, 14.315], [-6.794, 7.141, 14.407], [-10.044, 6.085, 14.593], [-4.753, 1.622, 15.068], [-1.47, 2.762, 15.071], [-7.922, 0.514, 15.096], [-2.442, 0.379, 15.576], [-8.934, -1.78, 15.624], [-5.608, -0.677, 15.608], [-2.203, 9.117, 16.253], [-5.307, 8.048, 16.227], [-8.468, 6.942, 16.294], [-6.419, 1.368, 16.87], [-3.21, 2.447, 16.816], [-9.638, 0.269, 16.894], [-7.657, 4.759, 16.886], [-4.475, 5.878, 16.873], [-10.906, 3.626, 16.841], [-8.609, 2.448, 17.031], [-5.367, 3.558, 17.027], [-2.258, 4.641, 17.014], [-7.519, -0.569, 17.939], [-4.305, 0.564, 17.937], [-1.125, 1.656, 17.939], [-5.259, -1.706, 17.849], [-2.112, -0.619, 17.849], [-8.508, -2.851, 17.821], [-6.391, 6.149, 18.624], [-3.192, 7.257, 18.616], [-9.606, 5.025, 18.61], [-8.777, 2.903, 19.369], [-5.576, 4.014, 19.366], [-2.361, 5.127, 19.358], [-6.545, 1.722, 19.381], [-3.334, 2.834, 19.345], [-9.741, 0.613, 19.396], [-5.448, -1.243, 20.178], [-2.25, -0.132, 20.176], [-8.671, -2.354, 20.152], [-8.326, 6.44, 20.346], [-5.116, 7.553, 20.363], [-1.915, 8.656, 20.346], [-7.637, -0.203, 20.462], [-4.434, 0.922, 20.459], [-1.234, 2.029, 20.46], [-7.465, 4.253, 20.956], [-4.259, 5.362, 20.947], [-10.668, 3.136, 20.957], [-5.21, 3.03, 21.606], [-2.004, 4.135, 21.604], [-8.416, 1.908, 21.606], [-6.161, 0.685, 22.254], [-2.958, 1.801, 22.251], [-9.365, -0.426, 22.26], [-5.988, 5.142, 22.748], [-2.776, 6.242, 22.749], [-9.192, 4.017, 22.752], [-5.3, -1.5, 22.875], [-2.095, -0.385, 22.873], [-8.51, -2.614, 22.858], [-8.176, 6.182, 23.041], [-4.955, 7.293, 23.067], [-1.761, 8.402, 23.041], [-7.079, 3.211, 23.823], [-3.882, 4.32, 23.807], [-10.29, 2.099, 23.856], [-4.846, 2.029, 23.842], [-1.646, 3.136, 23.847], [-8.048, 0.919, 23.845], [-4.016, -0.092, 24.61], [-0.814, 1.009, 24.606], [-7.236, -1.215, 24.599], [-8.364, 6.641, 25.374], [-5.113, 7.785, 25.401], [-1.894, 8.883, 25.372], [-6.104, 5.506, 25.275], [-2.882, 6.608, 25.273], [-9.318, 4.371, 25.277], [-5.009, 2.476, 26.182], [-1.754, 3.618, 26.188], [-8.247, 1.372, 26.184], [-5.963, 0.167, 26.341], [-2.713, 1.301, 26.393], [-9.145, -0.951, 26.359], [-7.198, 3.562, 26.329], [-3.984, 4.658, 26.305], [-10.408, 2.476, 26.382]]}}], "notes_on_the_results": {"notes": ["the chemical potentials given are in the middle of the range that the two crystals allow; the search could add or remove atoms at those, as if from a reservoir, and the interface energy includes what that gained; had the two crystals been their only source, with pure elements left over, the same cells would give about 1.0 J/m², or less if those elements reacted in turn"]}, "run_times": ["structure search with the learned potential PET-MAD, 6 runs (151 to 253 atoms): 833 to 1,908 s each on 16 vCPUs (AMD EPYC).", "r²SCAN relaxation in our DFT code, 3 runs (204 atoms): 272 to 831 s each on 16 vCPUs (AMD EPYC).", "r²SCAN single point in our DFT code (204 atoms): 1,257 s on 16 vCPUs (AMD EPYC).", "r²SCAN single point in our DFT code, 2 runs (204 atoms): 250 to 272 s each on 16 vCPUs (AMD EPYC, Intel Xeon).", "r²SCAN relaxation in our DFT code (253 atoms): 421 s on 60 vCPUs (AMD EPYC).", "r²SCAN single point in our DFT code (253 atoms): 270 s on 60 vCPUs (AMD EPYC)."]}